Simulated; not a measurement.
{"title": "Bi (second layer) + Si (top layer) → Bi (top layer) + Si (second layer), on Si(001)-2×1, strained by +3.0% in its plane", "sort": "direct exchange between the top two layers", "process": "epitaxy on Si from the vapour, or its doping, pretreatment or contamination", "equation": "Bi (second layer) + Si (top layer) → Bi (top layer) + Si (second layer)", "surface": "Si(001)-2×1, strained by +3.0% in its plane: rows of dimers, eight to a cell. It is clean.", "series": [{"series": "direct exchange between the top two layers, as the dopant changes (crystal: Si; face: (001)-2×1; cover: none; strain: strained by +3.0% in its plane)", "what_changes": "the dopant", "here": "Bi"}, {"series": "direct exchange between the top two layers, as the strain changes (dopant: Bi; crystal: Si; face: (001)-2×1; cover: none)", "what_changes": "the strain", "here": "strained by +3.0% in its plane"}], "method": {"slab": "The slab has 7 atomic layers, and was built, before its strain, at the bulk's r²SCAN+rVV10 lattice constants. Its lowest two layers are held, as is the underside's ending of H. The top's reconstruction and cover were chosen, and weren't tested against others. For this record DFT relaxed all but the 64 held atoms of the slab's 144 (BiSi₁₁₁H₃₂), in a periodic cell of 15.84 by 15.84 Å at 90° (2.51 nm²) that is 22.5 Å high.", "dft": "Plane-wave PAW DFT in our DFT code, with a cutoff of 510 eV (around which the plane waves fade out), the single k-point (0.25, 0.25), Gaussian smearing of 0.02 eV and a dipole correction. Structures were converged on r²SCAN+rVV10's own forces, to 0.03 eV/Å unless a doubt says otherwise, by our optimiser, in which a learned potential only chooses the next point. Each energy is then a single point with a search for lower electronic states, magnetic ones included. The values in HSE06-D3(BJ), rev-vdW-DF2 and RPBE are such single points on r²SCAN+rVV10's structures, and not those methods' own minima or saddles. RPBE has no dispersion term, so can put a state that dispersion binds, as it does a large adsorbed molecule, far too high.", "search": "Paths were searched with the potential PET-MAD (PET-MAD-S 1.6, learned from r²SCAN without spin), with D3(BJ) added. It relaxed 32 chains of images to 2 given ends, and found 32 paths, repeats included. 3 of the lowest paths were then tried in DFT. The record gives one that runs downhill from the gas if there is one, and otherwise the lowest, preferring those without side reactions. Each saddle has a negative curvature in DFT, and was followed down on both sides. A lower path, or another reaction altogether, may exist.", "zero_point_terms": "They are harmonic, from the vibrations of 7 atoms at and around the reacting bonds, with all the others held. Each is for r²SCAN+rVV10's own states, and needn't suit a method whose value is between others. ", "warnings": "The optimiser's points go through the program's interface for dynamics, which can warn of a trajectory's energy whenever the search jumps to an unrelated structure. A real change of electronic state at a given structure shows against its single point, and is then listed as a doubt."}, "known_errors": ["This sort of step hasn't been checked against measurements. Where 17 of our saddles' energies from the gas were set against experiments, mostly for small molecules on silicon and metals, r²SCAN+rVV10 was off by 0.38 eV on average (70% of their mean size), and too low in 16. On the same structures the error was 0.30 eV (55%) in rev-vdW-DF2, 0.28 eV (51%) in RPBE.", "In 94 random steps of this kind, a second search with two to four times the tries found a path more than 0.1 eV lower, or one with no barrier, in 6, where barriers averaged 1.0 eV. Six slower ones hadn't ended, and neither search can find a mechanism that wasn't among its routes.", "On our structures, mostly of non-metals, VASP's single points repeated 133 of r²SCAN+rVV10's barriers to 0.008 eV on average (1% of their mean size), and 159 reaction energies to 0.012 eV (1%). A finer k-mesh moved such values by under 0.01 eV on average (under 1%), and by 0.17 eV at most.", "Energies are electronic ones, extrapolated to no smearing, with no zero-point, thermal or entropy terms and no spin–orbit coupling. They hold for this slab and coverage, and the slab's size wasn't varied for this case."], "doubts": ["Some of these results are doubtful; see the notes after them."], "reacting_bonds": {"site_and_mechanism": "the two bonded atoms swap places directly, with no adatom or vacancy to help"}, "outcome": "7 saddles were found on the path.", "values": [{"quantity": "barrier", "definition": "The energy of saddle 6 less that of intermediate 2. It's the path's largest rise from a minimum to a later saddle. In RPBE, another of the path's saddles or minima gives a larger value, which is the one given.", "eV": {"r²SCAN+rVV10": 0.7, "HSE06-D3(BJ)": 0.76, "rev-vdW-DF2": 0.59, "RPBE": 0.49}, "agreement": "The slab's 3 methods with dispersion span 0.17 eV, or 24% of r²SCAN+rVV10's value.", "zero_point_term_to_add_eV": {"r²SCAN+rVV10": -0.02}}, {"quantity": "reverse barrier", "definition": "The energy of saddle 6 less that of the path's end. It's the largest such rise on the way back from the path's end. In RPBE, another of the path's saddles or minima gives a larger value, which is the one given.", "eV": {"r²SCAN+rVV10": 1.83, "HSE06-D3(BJ)": 1.85, "rev-vdW-DF2": 1.62, "RPBE": 1.63}, "agreement": "The slab's 3 methods with dispersion span 0.23 eV, or 13% of r²SCAN+rVV10's value.", "zero_point_term_to_add_eV": {"r²SCAN+rVV10": -0.03}}, {"quantity": "reaction energy", "definition": "The energy of the path's end less that of the surface before the step. It's negative where the step releases energy. The product is the minimum in which this path ends, and may not be the lowest.", "eV": {"r²SCAN+rVV10": -1.37, "HSE06-D3(BJ)": -1.26, "rev-vdW-DF2": -1.1, "RPBE": -1.14}, "agreement": "The slab's 3 methods with dispersion agree on the sign, and span 0.27 eV, or 20% of r²SCAN+rVV10's value. RPBE, without dispersion, has the same sign as r²SCAN+rVV10.", "zero_point_term_to_add_eV": {"r²SCAN+rVV10": 0.02}}, {"quantity": "reaction energy to the lowest product found", "definition": "The same equation's energy, to the lowest product of a separate search over sites and conformers, which was built by rule and relaxed by DFT. No path to that product was calculated. This case's series take this value. In it Bi23 is bonded to Si8, Si7 and Si19; Si7 is bonded to Si11, Si39, Si38 and Bi23.", "eV": {"r²SCAN+rVV10": -1.42, "HSE06-D3(BJ)": -1.34, "rev-vdW-DF2": -1.26, "RPBE": -1.3}, "agreement": "The slab's 3 methods with dispersion agree on the sign, and span 0.16 eV, or 11% of r²SCAN+rVV10's value. RPBE, without dispersion, has the same sign as r²SCAN+rVV10."}], "rate_constants": {"about": "log₁₀ of rates in s⁻¹ over one saddle at one site, by harmonic transition-state theory. Each takes its method's energies, and r²SCAN+rVV10's quantum vibrations of the atoms that the zero-point terms cover, with those under 50 cm⁻¹ raised to that. The spread is that of the methods with dispersion. It isn't the whole error, since tunnelling, other paths, anharmonic motion and the other atoms' entropy are left out. None is given where a barrier is too low for the theory, or from a molecule that the method binds by under 3kT. They haven't been checked against measurements, and aren't rates of growth or etching.", "tables": [{"of": "From intermediate 2 over saddle 6. ", "rates": [{"celsius": 400, "log10_per_second": {"r²SCAN+rVV10": 7.8, "HSE06-D3(BJ)": 7.3, "rev-vdW-DF2": 8.6, "RPBE": 9.4}, "spread_in_decades": 1.3}, {"celsius": 600, "log10_per_second": {"r²SCAN+rVV10": 9.0, "HSE06-D3(BJ)": 8.6, "rev-vdW-DF2": 9.6, "RPBE": 10.3}, "spread_in_decades": 1.0}, {"celsius": 800, "log10_per_second": {"r²SCAN+rVV10": 9.7, "HSE06-D3(BJ)": 9.5, "rev-vdW-DF2": 10.3, "RPBE": 10.8}, "spread_in_decades": 0.8}, {"celsius": 1000, "log10_per_second": {"r²SCAN+rVV10": 10.2, "HSE06-D3(BJ)": 10.0, "rev-vdW-DF2": 10.7, "RPBE": 11.1}, "spread_in_decades": 0.7}]}, {"of": "Backwards from the path's end over saddle 6. ", "rates": [{"celsius": 400, "log10_per_second": {"r²SCAN+rVV10": -0.3, "HSE06-D3(BJ)": -0.5, "rev-vdW-DF2": 1.3, "RPBE": 1.3}, "spread_in_decades": 1.8}, {"celsius": 600, "log10_per_second": {"r²SCAN+rVV10": 2.8, "HSE06-D3(BJ)": 2.7, "rev-vdW-DF2": 4.0, "RPBE": 4.1}, "spread_in_decades": 1.3}, {"celsius": 800, "log10_per_second": {"r²SCAN+rVV10": 4.8, "HSE06-D3(BJ)": 4.7, "rev-vdW-DF2": 5.8, "RPBE": 5.8}, "spread_in_decades": 1.1}, {"celsius": 1000, "log10_per_second": {"r²SCAN+rVV10": 6.2, "HSE06-D3(BJ)": 6.1, "rev-vdW-DF2": 7.0, "RPBE": 7.0}, "spread_in_decades": 0.9}]}]}, "notes": ["HSE06-D3(BJ)'s values are less sure, since the program warned of the surface before the step, saddle 1, intermediate 1, saddle 2, intermediate 2, saddle 3, saddle 4, saddle 5, saddle 6, saddle 7 and the path's end (dispersion reference change, gap may close).", "rev-vdW-DF2's values are less sure, since the program warned of saddle 3 and saddle 5 (changed order).", "RPBE's values are less sure, since the program warned of saddle 5 (changed order)."], "states": {"about": "All of these are r²SCAN+rVV10's, unless a key names another method. An atom's number is its place in the cell, and a bonded neighbour is any atom within about 1.3 times the sum of the covalent radii, which at a saddle can be a mere contact. Energies count from the surface before the step, with any arriving gas far away. An imaginary wavenumber is from DFT's curvature along a direction that the optimiser's model gave, so its size is a lower limit. Bader's charges are left out where their basins were doubtful, and on a slab with covalent bonds between like atoms, where their signs can mislead. Löwdin's are on another scale, and are too positive by the electrons that their orbitals miss, as their mean shows. Atoms' moments are Hirshfeld's. A slab's gap and edges are those of the whole thin slab at its k-points, surface states and underside included, so they aren't the material's own. Those points omit Γ, so they can overstate even the slab's gap, and serve only to compare states. The dipole is the whole cell's, and is positive where its positive end is on top.", "in_order": [{"state": "the surface before the step", "is": "a minimum", "energy_eV": 0.0, "bonded_neighbours_Å": {"Bi23": "Si11 2.66, Si39 2.70, Si38 2.72, Si7 2.76", "Si11": "Si27 2.31, Si12 2.31, Bi23 2.66"}, "loewdin_charges_e": {"Bi23": 0.28, "Si11": 0.16, "mean of all atoms": 0.04}, "moments_muB": {"cell": 1.0, "Si13": 0.43, "Si14": -0.32, "Si8": 0.23, "Si11": 0.12}, "gap_eV": {"r²SCAN+rVV10": 0.33, "HSE06-D3(BJ)": 0.46}, "band_edges_from_the_vacuum_eV": {"r²SCAN+rVV10": {"highest_filled": -5.07, "lowest_empty": -4.74}, "HSE06-D3(BJ)": {"highest_filled": -5.05, "lowest_empty": -4.59}}, "dipole_e_Å": -0.33}, {"state": "the path's start", "is": "a minimum", "energy_eV": 0.0}, {"state": "saddle 1", "is": "a saddle", "energy_eV": 0.45, "imaginary_wavenumber_per_cm": 98, "bonded_neighbours_Å": {"Bi23": "Si7 2.69, Si38 2.72, Si11 2.73, Si39 2.85", "Si11": "Si27 2.32, Si12 2.34, Si59 2.57, Si43 2.59, Si39 2.90, Bi23 2.73"}, "loewdin_charges_e": {"Bi23": 0.26, "Si11": 0.15, "mean of all atoms": 0.04}, "moments_muB": {"cell": 1.0, "Si13": 0.43, "Si7": 0.32, "Si14": -0.32}, "gap_eV": {"r²SCAN+rVV10": 0.27, "HSE06-D3(BJ)": 0.5}, "dipole_e_Å": -0.28, "other_bonds_since_the_reactants": "Si11–Si59 formed"}, {"state": "intermediate 1", "is": "a minimum", "energy_eV": -0.16, "bonded_neighbours_Å": {"Bi23": "Si7 2.65, Si11 2.72, Si38 2.75", "Si11": "Si27 2.35, Si12 2.36, Si59 2.66, Si43 2.85, Bi23 2.72"}, "loewdin_charges_e": {"Bi23": 0.21, "Si11": 0.09, "mean of all atoms": 0.04}, "moments_muB": {"cell": 1.0, "Si15": 0.45, "Si13": -0.43, "Si14": 0.33}, "gap_eV": {"r²SCAN+rVV10": 0.35, "HSE06-D3(BJ)": 0.56}, "dipole_e_Å": -0.12, "other_bonds_since_the_reactants": "Si7–Si39 and Si11–Si59 formed, and Bi23–Si39 parted"}, {"state": "saddle 2", "is": "a saddle", "energy_eV": -0.15, "imaginary_wavenumber_per_cm": 50, "bonded_neighbours_Å": {"Bi23": "Si7 2.66, Si11 2.71, Si38 2.76", "Si11": "Si27 2.34, Si12 2.34, Si43 2.92, Bi23 2.71"}, "loewdin_charges_e": {"Bi23": 0.21, "Si11": 0.08, "mean of all atoms": 0.04}, "moments_muB": {"cell": -1.0, "Si15": -0.44, "Si13": 0.43, "Si14": -0.33, "Si8": -0.18}, "gap_eV": {"r²SCAN+rVV10": 0.35, "HSE06-D3(BJ)": 0.54}, "dipole_e_Å": -0.1, "other_bonds_since_the_reactants": "Si7–Si39 formed, and Bi23–Si39 parted"}, {"state": "intermediate 2", "is": "a minimum", "energy_eV": -0.24, "bonded_neighbours_Å": {"Bi23": "Si7 2.67, Si11 2.68, Si38 2.79", "Si11": "Si12 2.28, Si27 2.34, Bi23 2.68"}, "loewdin_charges_e": {"Bi23": 0.21, "Si11": 0.06, "mean of all atoms": 0.04}, "moments_muB": {"cell": 1.0, "Si8": 0.51, "Si15": 0.44, "Si13": -0.43, "Si16": -0.38}, "gap_eV": {"r²SCAN+rVV10": 0.39, "HSE06-D3(BJ)": 0.65}, "dipole_e_Å": -0.07, "other_bonds_since_the_reactants": "Si7–Si39 formed, and Bi23–Si39 parted"}, {"state": "saddle 3", "is": "a saddle", "energy_eV": -0.04, "imaginary_wavenumber_per_cm": 44, "bonded_neighbours_Å": {"Bi23": "Si7 2.67, Si11 2.72, Si38 2.74", "Si11": "Si12 2.36, Si27 2.42, Si59 2.51, Si39 2.85, Si43 2.87, Bi23 2.72"}, "loewdin_charges_e": {"Bi23": 0.22, "Si11": 0.11, "mean of all atoms": 0.04}, "moments_muB": {"cell": 1.0, "Si13": -0.43, "Si16": 0.41, "Si14": 0.34, "Si8": 0.13}, "gap_eV": {"r²SCAN+rVV10": 0.21, "HSE06-D3(BJ)": 0.46}, "dipole_e_Å": -0.18, "other_bonds_since_the_reactants": "Si7–Si39 and Si11–Si59 formed, and Bi23–Si39 parted"}, {"state": "intermediate 3", "is": "a minimum", "energy_eV": -0.07, "other_bonds_since_the_reactants": "Si7–Si39, Si8–Si39, Si11–Si39, Si11–Si59 and Si15–Si43 formed, and Bi23–Si39 and Si39–Si59 parted"}, {"state": "saddle 4", "is": "a saddle", "energy_eV": -0.03, "imaginary_wavenumber_per_cm": 81, "bonded_neighbours_Å": {"Bi23": "Si11 2.63, Si38 2.78, Si27 2.94, Si7 3.18", "Si11": "Si39 2.31, Si59 2.34, Si12 2.37, Si24 2.68, Bi23 2.63"}, "loewdin_charges_e": {"Bi23": 0.31, "Si11": 0.1, "mean of all atoms": 0.04}, "moments_muB": {"cell": -1.0, "Si13": 0.43, "Si14": -0.33, "Si15": -0.26, "Si16": -0.17}, "gap_eV": {"r²SCAN+rVV10": 0.32, "HSE06-D3(BJ)": 0.57}, "dipole_e_Å": -0.21, "other_bonds_since_the_reactants": "Si7–Si39, Si8–Si39, Si11–Si24, Si11–Si39, Si11–Si59 and Bi23–Si27 formed, and Si11–Si27, Bi23–Si39 and Si39–Si59 parted"}, {"state": "intermediate 4", "is": "a minimum", "energy_eV": -0.04, "other_bonds_since_the_reactants": "Si7–Si39, Si8–Si39, Si11–Si24, Si11–Si39, Si11–Si59 and Bi23–Si27 formed, and Si11–Si27, Bi23–Si39 and Si39–Si59 parted"}, {"state": "saddle 5", "is": "a saddle", "energy_eV": 0.17, "imaginary_wavenumber_per_cm": 30, "bonded_neighbours_Å": {"Bi23": "Si11 2.65, Si27 2.75, Si12 3.08, Si38 3.23", "Si11": "Si39 2.28, Si59 2.29, Si12 2.43, Si24 2.54, Bi23 2.65"}, "loewdin_charges_e": {"Bi23": 0.31, "Si11": 0.1, "mean of all atoms": 0.04}, "moments_muB": {"cell": 1.0, "Si13": 0.44, "Si14": -0.34, "Si38": 0.21, "Si12": 0.14}, "gap_eV": {"r²SCAN+rVV10": 0.26, "HSE06-D3(BJ)": 0.45}, "dipole_e_Å": -0.27, "other_bonds_since_the_reactants": "Si7–Si39, Si8–Si39, Si11–Si24, Si11–Si39, Si11–Si59, Si12–Bi23 and Bi23–Si27 formed, and Si7–Bi23, Si11–Si27, Bi23–Si39 and Si39–Si59 parted"}, {"state": "intermediate 5", "is": "a minimum", "energy_eV": 0.01, "other_bonds_since_the_reactants": "Si7–Si39, Si8–Si39, Si11–Si24, Si11–Si39, Si11–Si59, Si12–Bi23 and Bi23–Si27 formed, and Si7–Bi23, Si11–Si27, Bi23–Si38, Bi23–Si39 and Si39–Si59 parted"}, {"state": "saddle 6", "is": "a saddle", "energy_eV": 0.46, "imaginary_wavenumber_per_cm": 183, "bonded_neighbours_Å": {"Bi23": "Si11 2.64, Si12 2.67, Si27 2.73", "Si11": "Si39 2.28, Si59 2.35, Si12 2.64, Bi23 2.64"}, "loewdin_charges_e": {"Bi23": 0.31, "Si11": 0.05, "mean of all atoms": 0.04}, "moments_muB": {"cell": -1.0, "Si13": 0.43, "Si14": -0.34, "Si38": -0.32, "Si12": -0.18}, "gap_eV": {"r²SCAN+rVV10": 0.35, "HSE06-D3(BJ)": 0.61}, "dipole_e_Å": -0.14, "other_bonds_since_the_reactants": "Si7–Si39, Si8–Si39, Si11–Si39, Si11–Si59, Si12–Bi23 and Bi23–Si27 formed, and Si7–Bi23, Si11–Si27, Bi23–Si38, Bi23–Si39 and Si39–Si59 parted"}, {"state": "intermediate 6", "is": "a minimum", "energy_eV": -0.15, "other_bonds_since_the_reactants": "Si7–Si39, Si8–Si39, Si11–Si38, Si11–Si39, Si11–Si59, Si12–Bi23 and Bi23–Si27 formed, and Si7–Bi23, Si11–Si12, Si11–Si27, Bi23–Si38, Bi23–Si39 and Si39–Si59 parted"}, {"state": "saddle 7", "is": "a saddle", "energy_eV": -0.08, "imaginary_wavenumber_per_cm": 105, "bonded_neighbours_Å": {"Bi23": "Si11 2.67, Si27 2.72, Si12 2.73", "Si11": "Si39 2.35, Si38 2.45, Si7 2.60, Si59 2.88, Bi23 2.67"}, "loewdin_charges_e": {"Bi23": 0.23, "Si11": 0.07, "mean of all atoms": 0.04}, "moments_muB": {"cell": 1.0, "Si12": 0.53, "Si13": 0.44, "Si14": -0.33}, "gap_eV": {"r²SCAN+rVV10": 0.32, "HSE06-D3(BJ)": 0.56}, "dipole_e_Å": -0.16, "other_bonds_since_the_reactants": "Si7–Si11, Si7–Si39, Si8–Si39, Si11–Si38, Si11–Si39, Si11–Si59, Si12–Bi23 and Bi23–Si27 formed, and Si7–Bi23, Si11–Si12, Si11–Si27, Bi23–Si38, Bi23–Si39 and Si39–Si59 parted"}, {"state": "the path's end", "is": "a minimum", "energy_eV": -1.37, "bonded_neighbours_Å": {"Bi23": "Si11 2.72, Si27 2.72, Si12 2.75", "Si11": "Si7 2.34, Si39 2.37, Si38 2.41, Bi23 2.72"}, "loewdin_charges_e": {"Bi23": 0.19, "Si11": 0.01, "mean of all atoms": 0.04}, "moments_muB": {"cell": 1.0, "Si12": 0.56, "Si13": -0.43, "Si7": 0.42, "Si8": -0.39}, "gap_eV": {"r²SCAN+rVV10": 0.41, "HSE06-D3(BJ)": 0.65}, "dipole_e_Å": -0.13, "other_bonds_since_the_reactants": "Si7–Si11, Si11–Si38, Si11–Si39, Si12–Bi23 and Bi23–Si27 formed, and Si7–Bi23, Si11–Si12, Si11–Si27, Bi23–Si38 and Bi23–Si39 parted"}]}, "structures": {"about": "Positions in Å of the reacting groups and the atoms that hold them, with the vacuum along +z. The slab is periodic in its plane, so two bonded atoms may be printed a cell apart. The minima and saddles are r²SCAN+rVV10's.", "the path's start": "Si7 8.80 3.63 15.32; Si11 9.10 8.17 14.37; Si12 11.30 7.95 15.04; Bi23 7.94 5.82 13.88; Si24 11.77 6.00 13.66; Si27 8.05 10.10 13.63; Si38 5.73 5.95 12.30; Si39 9.98 5.93 12.11; Si43 9.91 9.92 12.13; Si59 9.91 7.92 10.86", "saddle 1": "Si7 8.93 3.73 14.74; Si11 9.34 8.16 13.59; Si12 11.22 8.02 14.98; Bi23 7.71 6.06 14.18; Si24 11.90 6.09 13.71; Si27 8.10 10.13 13.50; Si38 5.76 5.92 12.29; Si39 9.92 5.55 12.47; Si43 9.98 10.12 12.01; Si59 9.87 7.91 11.09", "saddle 2": "Si7 8.86 4.35 14.01; Si11 8.98 7.92 13.95; Si12 11.13 7.91 14.89; Bi23 7.11 6.17 14.85; Si24 11.93 6.06 13.61; Si27 8.02 10.02 13.56; Si38 5.79 5.98 12.43; Si39 10.02 5.56 12.28; Si43 9.90 10.00 12.13; Si59 9.78 7.80 11.12", "saddle 3": "Si7 8.89 4.23 14.17; Si11 9.19 7.78 13.58; Si12 11.17 7.94 14.87; Bi23 7.25 6.26 14.71; Si24 11.97 6.06 13.66; Si27 8.02 9.90 13.53; Si38 5.80 5.97 12.41; Si39 10.09 5.33 12.44; Si43 9.95 10.12 12.10; Si59 9.74 7.91 11.14", "saddle 4": "Si7 8.81 4.07 14.68; Si11 9.78 7.12 13.05; Si12 11.16 7.84 14.85; Bi23 7.54 6.98 14.42; Si24 12.04 5.90 13.82; Si27 7.90 9.77 13.60; Si38 5.83 6.06 12.42; Si39 10.02 4.83 12.79; Si43 9.87 10.07 12.20; Si59 9.87 8.08 10.92", "saddle 5": "Si7 8.73 3.97 14.82; Si11 9.92 7.00 12.79; Si12 11.02 7.83 14.78; Bi23 7.98 7.45 14.54; Si24 11.91 5.81 13.82; Si27 7.98 10.01 13.54; Si38 5.91 6.08 12.48; Si39 9.77 4.73 12.85; Si43 9.84 10.04 12.09; Si59 9.91 8.12 10.78", "saddle 6": "Si7 8.76 4.03 14.80; Si11 9.06 6.93 12.79; Si12 10.97 7.85 14.37; Bi23 8.42 7.90 15.16; Si24 11.94 5.78 13.78; Si27 8.05 10.13 13.62; Si38 6.00 6.01 12.35; Si39 9.89 4.81 12.85; Si43 9.84 10.06 12.09; Si59 9.80 8.09 10.88", "saddle 7": "Si7 8.74 4.25 14.46; Si11 8.28 6.41 13.09; Si12 11.26 8.00 14.79; Bi23 8.57 7.97 15.23; Si24 12.00 6.00 13.77; Si27 8.06 10.12 13.64; Si38 6.01 6.00 12.29; Si39 10.18 5.12 12.58; Si43 9.84 9.91 12.13; Si59 9.69 7.87 11.03", "the path's end": "Si7 8.76 3.94 14.60; Si11 8.02 5.93 13.60; Si12 11.19 7.92 14.81; Bi23 8.49 7.95 15.35; Si24 11.78 5.96 13.61; Si27 8.05 10.00 13.61; Si38 5.93 5.93 12.40; Si39 9.89 5.97 12.15; Si43 9.87 9.88 12.13; Si59 9.91 7.92 10.83"}, "notes_on_the_results": {"doubts": ["In at least one state a bare dimer is flat, with opposed spins, where the clean face's are buckled. ", "The program warned of the lowest product in HSE06-D3(BJ) (dispersion reference change).", "The program warned of the electronic state or energy of intermediate 1 (changed order).", "The program warned of the electronic state or energy of saddle 2 (changed order).", "The program warned of the electronic state or energy of intermediate 2 (changed order).", "The program warned of the electronic state or energy of saddle 3 (changed order).", "The program warned of the electronic state or energy of saddle 4 (changed order).", "The program warned of the electronic state or energy of intermediate 4 (changed order).", "The program warned of the electronic state or energy of intermediate 5 (changed order).", "The program warned of the electronic state or energy of saddle 6 (changed order).", "The program warned of the electronic state or energy of the path's end (changed order)."]}, "run_times": ["r²SCAN+rVV10 relaxation in our DFT code, with the learned potential PET-MAD choosing the steps, 6 runs (144 atoms): 471 to 1,614 s each on 16 vCPUs (AMD EPYC, Intel Xeon).", "r²SCAN+rVV10 single point in our DFT code, with a search for lower electronic states, 21 runs (144 atoms): 270 to 1,048 s each on 16 vCPUs (AMD EPYC, Intel Xeon).", "search for the step's paths with the learned potential PET-MAD and D3(BJ) (144 atoms): 4,504 s on 16 vCPUs (AMD EPYC).", "r²SCAN+rVV10 search for saddles and their ends in our DFT code, with the learned potential PET-MAD choosing the steps (144 atoms): 48,856 s on 16 vCPUs (Intel Xeon).", "rev-vdW-DF2 single point in our DFT code, with a search for lower electronic states, 2 runs (144 atoms): 186 to 319 s each on 16 vCPUs (AMD EPYC, Intel Xeon 6975P-C).", "RPBE single point in our DFT code, with a search for lower electronic states, 2 runs (144 atoms): 216 to 309 s each on 16 vCPUs (AMD EPYC, Intel Xeon).", "HSE06-D3(BJ) single point in our DFT code, with a search for lower electronic states, 2 runs (144 atoms): 27 to 29 s each on one H100.", "rev-vdW-DF2 single points on 10 structures in our DFT code, with a search for lower electronic states (144 atoms): 2,799 s on 16 vCPUs (AMD EPYC).", "RPBE single points on 10 structures in our DFT code, with a search for lower electronic states (144 atoms): 1,687 s on 16 vCPUs (AMD EPYC).", "HSE06-D3(BJ) single points on 10 structures in our DFT code, with a search for lower electronic states (144 atoms): 321 s on one H100.", "r²SCAN+rVV10 force constants by finite differences in our DFT code, 11 runs (144 atoms): 2,101 to 5,534 s each on 16 vCPUs (AMD EPYC, Intel Xeon)."]}